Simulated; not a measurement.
{"formula": "CsPHSe3", "space_group": "C2/m", "property": "lattice thermal conductivity", "of": {"temperature_K": 300}, "method": {"name": "harmonic phonons by finite displacements in r²SCAN+rVV10", "program": "Our DFT code for the forces and phonopy 4.13 for the interpolation, with our own scripts for the force constants and sums", "known_error": "In our tests of r²SCAN, 11 of 136 crystals with a measured structure had an imaginary mode, and in 7 crystals whose lowest mode was at 20i to 73i cm⁻¹, VASP's lay within 9 cm⁻¹ of it."}, "notes": ["Wavevectors q are in the reciprocal axes of the conventional cell.", "The remaining notes are on the crystal's structure and ground state.", "The gap in r²SCAN+rVV10 is typically 20 to 30% too narrow, by our tests."], "caution": "Some of these results are doubtful; see the notes after them.", "values": {"conductivity_W_per_m_K": null}, "structure": {"cell": {"a": 13.003, "b": 7.499, "c": 6.767, "beta": 98.21}, "sites": [["Cs", "4i", 0.1867, 0, 0.7156], ["P", "4i", 0.4811, 0, 0.331], ["H", "4g", 0, 0.2643, 0], ["Se", "4i", 0.3162, 0, 0.2463], ["Se", "8j", 0.0613, 0.2558, 0.2502]], "relaxed_in": "r²SCAN+rVV10", "starting_structure": "a calculated one from the Alexandria database"}, "ground_state": {"method": "r²SCAN+rVV10", "program": "our DFT code", "energy_above_hull_meV_per_atom": 0, "magnetic_order": "none"}, "notes_on_the_results": {"notes": ["No conductivity was calculated, since the Boltzmann equation needs every phonon to be real.", "There are imaginary modes at 6 of the 6 wavevectors that were calculated. The lowest calculated mode is 468i cm⁻¹ at the zone-boundary point q = (1, 0, 0). It has 69% of its kinetic energy on H and 29% on P. H moves furthest. So the crystal would distort at 0 K, unless zero-point motion prevents it. Heat can make such a structure stable, which harmonic phonons can't show."]}, "run_times": {"this_property": ["Our DFT code, r²SCAN+rVV10 single point, 92 runs: from 8 s (12 atoms, 120 k-points) to 2.0 min (24 atoms, 60 k-points) on 16 vCPUs, summing to 46 min.", "Our DFT code, r²SCAN DFPT permittivity and Born charges with their ground state (12 atoms, 48 k-points, further k-points of its own for the field's response): 44 s on 16 vCPUs (Intel Xeon).", "phonopy, phonon spectrum and thermal properties from given force constants (12 atoms): 8 s on 4 vCPUs (Intel Xeon).", "phonopy, phonon density of states from given force constants (12 atoms): 3 s on 4 vCPUs (Intel Xeon).", "Together these used 13 vCPU-hours."]}}